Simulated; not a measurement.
{"formula": "VNi2PdPt", "space_group": "P2_1/m", "property": "orbital make-up of the electronic states", "method": {"name": "r²SCAN, with Löwdin's projections of the states", "program": "our DFT code", "known_error": "In our tests on 61 crystals, our DFT code and VASP agreed within 0.05 eV on a centre and 1 point on a share nine times in ten, but another choice of orbitals often changes a share by 10 to 60% of itself, and typically moves a centre by 0.1 eV, or by 0.3 for an early metal's d and 0.7 for a metal's p."}, "notes": ["Our DFT code projects the states on free atoms' orbitals, made orthogonal by Löwdin's method, and our own script averages over energy, so counts and shares are approximate.", "A shell's centre is the mean energy of the middle 80% of its filled states, over all its element's atoms, and its marks are the means around their 10% and 90% points. Its count includes its share of the bonds, so a formally empty shell has one too.", "Energies are from the Fermi level, and states are counted down to −12 eV, or −17 for V 3d. A shell may have gaps between its marks, so its centre is a mean and needn't be a level. Weight in a distant band can pull a mark far out, and the centre too.", "Densities of states are of both spins, and are converged to about 5%, except beside narrow peaks and in dips. Those at the Fermi level are averaged over about 0.1 eV, so beside a steep edge they take in its tail.", "The rest of the states lies in shells that aren't named, such as most elements' outer s, or in no orbital, as between the atoms. Most metals' empty p shells aren't projected on, so their neighbours' counts and shares take in part of that weight.", "These states are calculated without spin–orbit coupling, which would split Pt 5d."], "values": {"filled_shells": {"V 3d": {"electrons_per_atom": 3.8, "centre_eV": -2.69, "lower_mark_eV": -5.3, "upper_mark_eV": -0.5}, "Ni 3d": {"electrons_per_atom": 8.8, "centre_eV": -1.87, "lower_mark_eV": -4.0, "upper_mark_eV": -0.6}, "Pd 4d": {"electrons_per_atom": 9.3, "centre_eV": -3.49, "lower_mark_eV": -5.6, "upper_mark_eV": -1.2}, "Pt 5d": {"electrons_per_atom": 8.9, "centre_eV": -4.21, "lower_mark_eV": -5.7, "upper_mark_eV": -1.4}}, "states_at_the_fermi_level_per_eV_per_atom": 0.71, "mean_states_per_eV_per_atom_in_ranges_from_the_fermi_level": {"−1.5 to 0 eV": 1.46, "−0.3 to 0 eV": 0.85, "0 to 0.3 eV": 0.8, "0 to 1.5 eV": 1.06}, "shares_at_the_fermi_level_percent": {"Ni 3d": 37, "V 3d": 30, "Pd 4d": 10, "Pt 5d": 10, "the rest": 13}, "states_at_the_fermi_level_per_eV_per_atom_of_its_element": {"V 3d": 1.06, "Ni 3d": 0.65, "Pd 4d": 0.36, "Pt 5d": 0.36}}, "structure": {"cell": {"a": 5.885, "b": 3.68, "c": 5.933, "beta": 91.26}, "sites": [["V", "2e", 0.0625, 0.25, 0.3233], ["Ni", "2e", 0.6614, 0.25, 0.5596], ["Ni", "2e", 0.8623, 0.25, 0.9468], ["Pd", "2e", 0.4427, 0.25, 0.157], ["Pt", "2e", 0.2321, 0.25, 0.7255]], "relaxed_in": "r²SCAN", "starting_structure": "a calculated one from the Alexandria database"}, "ground_state": {"method": "r²SCAN", "program": "our DFT code", "energy_above_hull_meV_per_atom": 79, "magnetic_order": "none"}, "notes_on_the_results": {"notes": ["Within 1.5 eV of the Fermi level the density of states, per eV and atom and averaged over about 0.1 eV, is highest (2.16) at −1.40 eV. It stays above half of that from −2.58 to −0.38 eV, which reaches beyond those 1.5 eV. Within 1.5 eV of the Fermi level it is lowest (0.71) at the Fermi level."]}, "run_times": {"this_property": ["Our DFT code, r²SCAN single point with density of states (10 atoms, 360 k-points, 2,178-point k-mesh for the density of states): 50 s on 16 vCPUs (Intel Xeon)."]}}